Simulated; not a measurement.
{"formula": "Ga2O3", "space_group": "C2/m", "property": "point defect", "of": {"defect": "Cr on Ga's site", "site": ["Ga", "4i", 0.3413, 0, 0.1855]}, "method": {"name": "HSE06 supercell at one k-point, with the atoms relaxed from where r²SCAN left them after a search in PBEsol, and corrected for its size, with r²SCAN's changes of energy in a larger supercell of 160 atoms", "program": "VASP 6.6.1, with our DFT code for the band gap and the permittivities, and pydefect 0.10.1 for the correction", "known_error": "Twelve levels of V to Ni in five semiconductors, none an oxide or halide, lay 0.2 eV too near the valence band on average and up to 0.75; those tests had no larger supercell and no relaxation in the hybrid. This method failed a later check on 3d metals on a host atom's site, though it would have passed without the cases in Ge. It missed 10 of 29 measured levels, and we allowed at most a fifth. With each missed one put at a band edge, it was off by 22% of the gap on average, and a guess of mid-gap by 22%. That leaves out 16 more, which it hadn't settled or hadn't been run for. Of the 14 in hosts other than Ge it missed 1, and was off by 9%, against that guess's 22%."}, "notes": ["Only the nearest neighbours are listed, so longer bonds may be left out. An element's sites are numbered in the order in which the structure lists them.", "The remaining notes are on the crystal's structure and ground state.", "The gap in r²SCAN is typically 20 to 30% too narrow, by our tests."], "caution": "Some of these results are doubtful; see the notes after them.", "structure": {"cell": {"a": 12.255, "b": 3.039, "c": 5.808, "beta": 103.81}, "sites": [["Ga", "4i", 0.0905, 0, 0.2948], ["Ga", "4i", 0.3413, 0, 0.1855], ["O", "4i", 0.1642, 0, 0.6092], ["O", "4i", 0.1733, 0, 0.0635], ["O", "4i", 0.4963, 0, 0.7562]], "relaxed_in": "r²SCAN", "starting_structure": "a measured one from the Crystallography Open Database"}, "values": {"host_band_gap_eV": 4.21, "stable_charges": [1, 0], "transition_levels": [{"charges": "+1/0", "above_valence_band_eV": 1.22, "below_conduction_band_eV": 2.99}], "capture_of_a_carrier": {"charge_before": 1, "captures": "electron", "zero_phonon_line_eV": 2.99, "relaxation_energy_eV": 0.99, "mean_phonon_energy_meV": 85, "huang_rhys_factor": 11.6, "classical_barrier_to_nonradiative_capture_eV": 1.01, "emission_peak_if_radiative_eV": 2.0, "emission_width_at_300_K_eV": 0.71}}, "ground_state": {"method": "r²SCAN", "program": "our DFT code", "energy_above_hull_meV_per_atom": 0, "magnetic_order": "none"}, "notes_on_the_results": {"notes": ["Charges from +3 to −1 were calculated, in a supercell of 80 atoms whose images lie 9.5 Å apart. There, at one mean-value k-point, away from Γ, VASP relaxed 90 defect structures with PBEsol, and then, with r²SCAN, the best at each charge that the defect held. A relaxation stops, often at its first step in the second functional, once it is predicted to gain under 4 meV more in the first or 8 meV in the second, and that gain is counted. One that runs out of steps may have up to 50 meV left. The size correction (after Kumagai and Oba) uses a static permittivity of 10.0 to 12.4 by axis. Each of two sites of Ga had its own search through the charges. The numbers here are for the site Ga2, on which the defect costs least in r²SCAN, to within 0.05 eV, at a charge of 0.", "VASP then relaxed the perfect cell and five of the defect's structures in HSE06, on the same lattice. The perfect cell's atoms moved by up to 0.01 Å, which gained 0.03 eV, and the defect's structures were given the same moves beforehand. The valence-band top is the perfect cell's highest level, moved by r²SCAN's step from its k-point to the true top. The gap of 4.21 eV is HSE06's by our DFT code on r²SCAN's structure, plus the 0.03 eV by which relaxing widened it at the cell's k-point.", "With r²SCAN, VASP also relaxed the states that are stable or nearly so in a larger supercell, of 160 atoms whose images lie 12.2 Å apart, and corrected them likewise. That changed their energies by −0.05 eV at +3, −0.04 eV at +2, −0.01 eV at +1 and −0.01 eV at 0. HSE06 wasn't run in that cell, and its energies at those charges are given the same changes.", "As the Fermi level rises through the gap, the defect's charge goes from +1 to 0. (+1/0) lies 1.22 eV above the valence-band top and 2.99 eV below the conduction-band bottom. No negative state was found to be stable in the gap.", "Counting from the valence-band top, the study from r²SCAN's energies, in HSE06's gap of 4.18 eV on r²SCAN's structure, has (+2/+1) at 0.59 eV; (+1/0) at 1.67 eV.", "At a charge of +1, with two unpaired electrons and 92% of the atoms' spin on one Cr, it has 6 O at 1.84 to 2.02 Å, where Ga had 6 O at 1.94 to 2.08 Å. At a charge of 0, with three unpaired electrons and 97% of the atoms' spin on one Cr, it has 6 O at 1.96 to 2.04 Å, where Ga had 6 O at 1.94 to 2.08 Å.", "The defect's own relaxation in HSE06 gained 0.28 eV at +3, 0.06 eV at +2, 0.02 eV at +1, 0.01 eV at 0 and 0.14 eV at −1.", "At a charge of +1 the defect can capture an electron from the conduction-band bottom, which frees 2.99 eV. The atoms then move, by 1.2 amu^½ Å in mass-weighted distance, and give 0.99 eV to phonons, so the emission peaks at 2.00 eV. Of that relaxation, 0.37 eV is the correction for the cell's size, mostly for the ions' polarisation beyond it. The motion and its forces are only those within the cell. By the forces that set off that motion, the phonons' mean energy is 85 meV, and so the Huang–Rhys factor is 12. That makes the band 0.69 eV wide at half its height in the cold, and 0.71 eV at 300 K. The two states' parabolas cross 1.0 eV up, which is the classical barrier to capture without light. Any error in HSE06's gap passes into these energies. Stiff modes rule the phonons' mean energy, so the Huang–Rhys factor is a lower bound. This isn't the light of a transition within Cr's own d or f shells, which wasn't calculated. In our one test, HSE06 put the emission of C in GaN 0.6 eV too low.", "At a charge of +1 and −1 at least one starting structure didn't settle, or rearranged the whole cell, and is left out. Where Cr has a partly filled d or f shell, its levels are less sure, since its starting structures and spins are r²SCAN's, and a hybrid too can misplace such a shell.", "The levels on the other site are only for information, and are from r²SCAN's energies in the first supercell, counted from HSE06's valence-band top. On Ga1 it costs 0.61 eV more in mid-gap, and has (+3/+2) at 0.74 eV; (+2/+1) at 1.49 eV; (+1/0) at 3.09 eV.", "HSE06 often makes so wide a gap too narrow, by a few tenths of an eV or, in the widest, by over 2 eV, so levels may lie further from one edge or both than is given, and one just inside the true gap may be missed."]}, "run_times": {"this_property": ["Our DFT code, r²SCAN single point (10 atoms, 96 k-points): 14 s on 4 vCPUs (Intel Xeon).", "Our DFT code, HSE06 single point with band energies (10 atoms, 72 k-points, bands at 5 k-points): 32 s on 16 vCPUs (Intel Xeon).", "Our DFT code, r²SCAN single point with band energies (10 atoms, 200 k-points, bands at 4 k-points): 5 s on 4 vCPUs (Intel Xeon).", "Our DFT code, r²SCAN DFPT Γ-point phonons, permittivity and Born charges with their ground state (10 atoms, 96 k-points, 96-point k-mesh for the density and further k-points of its own for the field's response): 20 s on 16 vCPUs (Intel Xeon).", "pydefect, finite-size charge corrections, 70 runs: 2 to 3 s each on 4 vCPUs, summing to 2.7 min.", "Its runs, timed or not, include those on the perfect crystal, and the semilocal search for the defect's structures."]}}